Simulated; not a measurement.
{"formula": "Ta2Co21B6", "space_group": "Fm-3m", "property": "electric field gradients and quadrupole couplings", "method": {"name": "r²SCAN", "program": "dft", "known_error": "In our tests on 74 crystals, none a known magnet or with a U, 83 quadrupole couplings lay typically 10% from the measured ones, but small ones can be far off, and in four salts with nearly degenerate d orbitals Fe's Mössbauer splittings were mostly 1.6 to 3 times too large."}, "notes": ["The gradients are for atoms at rest. Vzz is the tensor's principal value of largest size. A coupling is the size of eQVzz/h, for the isotope's tabulated quadrupole moment Q (Stone, IAEA, INDC(NDS)-0833, 2021). A site's number counts its element's sites in the structure's order.", "Spin–orbit coupling is left out, which can move the gradients at and beside Ta. In our tests it moved some heavy elements' by next to nothing, and Bi's in Bi₂Se₃ by over half.", "The gradients are those of the magnetic state, whose order, uneven filling of the orbitals or slight distortion can give a site a gradient or an asymmetry that the structure's symmetry forbids. Where it makes a site's atoms differ, the largest is given. An NQR line leaves out the hyperfine field of that order, which would split it.", "The remaining notes are on the crystal's structure and ground state.", "r²SCAN puts the magnetic metals Cr, Fe and Co too low in energy beside many of their compounds, so one that has been made can seem unstable, most of all where that element is among its competing phases.", "r²SCAN can give a metal moments that are too large, or that the real one lacks, and can choose the wrong order."], "caution": "Some of these results are doubtful; see the notes after them.", "values": {"sites": {"Ta": {"Vzz_1e21_V_per_m2": 0.0}, "Co1": {"Vzz_1e21_V_per_m2": 0.0}, "Co2": {"Vzz_1e21_V_per_m2": 1.95, "asymmetry": 0.0, "isotope": "59Co", "quadrupole_coupling_size_MHz": 19.8, "highest_NQR_line_MHz": 4.24}, "Co3": {"Vzz_1e21_V_per_m2": 5.07, "asymmetry": 0.4, "isotope": "59Co", "quadrupole_coupling_size_MHz": 51.4, "highest_NQR_line_MHz": 10.8}, "B": {"Vzz_1e21_V_per_m2": 0.35, "asymmetry": 0.0, "Vzz_axis": "along ⟨100⟩", "isotope": "11B", "quadrupole_coupling_size_MHz": 0.342, "highest_NQR_line_MHz": 0.171}}}, "structure": {"cell": {"a": 10.45}, "sites": [["Ta", "8c", 0.25, 0.25, 0.25], ["Co", "4a", 0, 0, 0], ["Co", "32f", 0.3836, 0.3836, 0.3836], ["Co", "48h", 0, 0.1714, 0.1714], ["B", "24e", 0.2745, 0, 0]], "relaxed_in": "r²SCAN", "starting_structure": "a calculated one from the Materials Project"}, "ground_state": {"method": "r²SCAN", "program": "dft", "energy_above_hull_meV_per_atom": 10, "magnetic_order": "ferromagnetic"}, "notes_on_the_results": {"notes": ["Among the atoms of B, Vzz lies along 3 different directions.", "By Löwdin's projections, B's p orbital along the axis of Vzz holds 0.97 electrons, and the two across it 1.01 each on average. These counts move charge from anions to cations, so they compare only between sites with like neighbours, and to about 0.03 electron. In our tests an imbalance of under 0.2 electron followed the gradient poorly.", "At Co2 and Co3, a coarser mesh of k-points may change the gradient by up to a quarter, or by 0.04 × 10²¹ V/m² where it is small."]}, "run_times": {"this_property": ["r²SCAN single point with electric field gradients, 2 runs (29 atoms, spin-polarised): 39 s (6×6×6 k-mesh) and 43 s (7×7×7 k-mesh) on 16 vCPUs (AMD EPYC).", "r²SCAN single point (29 atoms, 7×7×7 k-mesh, spin-polarised): 67 s on 16 vCPUs (AMD EPYC).", "Together these used 40 vCPU-minutes."]}}